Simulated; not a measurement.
{"formula": "GdAl3C3", "space_group": "P6_3/mmc", "property": "Bader charges", "method": {"name": "r²SCAN, with Bader's analysis of the density", "program": "our DFT code", "known_error": "In our tests on over 100 crystals, our DFT code's and VASP's mean charges of an element differed by 0.01 e in the median, and by about 0.3 e at most, in perchlorates, where our DFT code's match a calculation with all the electrons."}, "notes": ["Sites are numbered by element in the order of the structure's list, and are given only where an element's atoms differ by 0.05 e or more.", "A Bader charge is not an oxidation state: in a salt it's usually smaller, and in an alloy it also counts how the atoms share the space.", "Our own script averages the atoms' charges, and gives any maximum of the density on a bond between two like atoms of a non-metal or metalloid to those atoms.", "Electrons between the atoms, as in an electride, count as an atom's unless the density has a maximum there.", "The remaining notes are on the crystal's structure and ground state.", "r²SCAN can choose the wrong magnetic order in a metal."], "caution": "The crystal's structure or ground state is in some doubt; see the notes after the results.", "structure": {"cell": {"a": 3.433, "c": 17.386}, "sites": [["Gd", "2a", 0, 0, 0], ["Al", "2c", "1/3", "2/3", 0.25], ["Al", "4f", "1/3", "2/3", 0.635], ["C", "2d", "1/3", "2/3", 0.75], ["C", "4f", "1/3", "2/3", 0.0949]], "relaxed_in": "r²SCAN", "starting_structure": "a calculated one from the Materials Project"}, "values": {"mean_charges_e": {"Gd": 1.68, "Al": 2.33, "C": -2.9}, "charges_of_unlike_sites_e": {"C1": -3.22, "C2": -2.73}, "mean_basin_volumes_Å3": {"Gd": 14.9, "Al": 4.5, "C": 20.1}}, "ground_state": {"method": "r²SCAN", "program": "our DFT code", "energy_above_hull_meV_per_atom": 0, "magnetic_order": "ferromagnetic", "kind_of_order_is_decided_in_this_method": false}, "notes_on_the_results": {"notes": ["The remaining notes are on the crystal's structure and ground state.", "The magnetic order is undecided, since the lowest states are too close to rank with confidence."]}, "run_times": {"this_property": ["Our DFT code, r²SCAN single point with Bader charges (14 atoms, 784 k-points, spin-polarised): 19 s on 16 vCPUs (AMD EPYC)."]}}